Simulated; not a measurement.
{"formula": "YPuI4", "space_group": "P2/m", "property": "magnetic ground state among collinear orders", "method": {"name": "r²SCAN+rVV10", "program": "dft", "known_error": "On compounds of Ce, Yb and the actinides in our tests, it told rightly whether a magnet has a net moment or is an antiferromagnet in 29 of 41, and gave moments to 30 of 43 that have no magnetic order."}, "notes": ["The moments are spins alone, and a site's is that within a sphere whose radius is about 0.4 of its atom's shortest bond.", "The values with spin–orbit coupling rest on a further run, with no atom moved and the spins started along c. All the others leave it out. A small change in an actinide's spin doesn't show that the coupling matters little.", "The polarisation is averaged over about 0.1 eV.", "A partly filled 5f shell has several states in r²SCAN, and a calculation can end in one that is up to 0.1 eV per atom above the lowest, with another gap and another ranking of the magnetic orders. In our tests, r²SCAN's volumes for metals with moments on plutonium ran from 6% too small to 10% too large.", "The moments on plutonium are the spins alone, without the orbital moment, which opposes the spin and is usually as large or larger. The real moments on plutonium, and their order, may be quite different, and in many such metals they vanish. With five 5f electrons plutonium's real moment is about 1 μB at most, and with six it is zero, so a larger spin here doesn't mean a larger real moment.", "Without a U, r²SCAN+rVV10 can turn an insulating oxide or halide with moments into a metal.", "r²SCAN+rVV10 can give a metal moments that are too large, or that the real one lacks, and can choose the wrong order."], "caution": "Some of these results are doubtful; see the notes after them.", "values": {"magnetic_order": "ferromagnetic", "kind_of_order_is_decided_in_this_method": false, "net_moment_μB_per_formula_unit": 6.85, "magnetisation_T": 0.36, "site_moments_μB": {"Y": 0.3, "Pu": 5.5}, "spin_polarisation_at_fermi_level_percent": 46, "with_spin_orbit": {"sizes_of_spin_moments_μB": {"Y": 0.27, "Pu": 5.3}, "net_spin_moment_μB_per_formula_unit": 6.6}, "without_it_on_the_same_k_points": {"sizes_of_spin_moments_μB": {"Y": 0.26, "Pu": 5.5}, "net_spin_moment_μB_per_formula_unit": 6.74}, "list_of_orders": [{"order": "parallel spins", "energy_meV_per_magnetic_atom": 0}, {"order": "spins opposed in none of the Pu–Pu pairs at 4.18 Å, half at 7.29 Å and none at 7.37 Å", "energy_meV_per_magnetic_atom": 0.9}, {"order": "spins opposed in none of the Pu–Pu pairs at 4.18 Å, all at 7.29 Å and none at 7.37 Å", "energy_meV_per_magnetic_atom": 1.9}, {"order": "spins opposed in none of the Pu–Pu pairs at 4.18 Å, none at 7.29 Å and all at 7.37 Å", "energy_meV_per_magnetic_atom": 5.6}, {"order": "spins opposed in all of the Pu–Pu pairs at 4.18 Å, all at 7.29 Å and all at 7.37 Å", "energy_meV_per_magnetic_atom": 91}]}, "structure": {"cell": {"a": 7.358, "b": 4.186, "c": 7.286, "beta": 89.49}, "sites": [["Y", "1a", 0, 0, 0], ["Pu", "1e", 0.5, 0.5, 0], ["I", "2m", 0.324, 0, 0.7282], ["I", "2n", 0.158, 0.5, 0.2645]], "relaxed_in": "r²SCAN+rVV10", "starting_structure": "a calculated one from the Alexandria database"}, "ground_state": {"method": "r²SCAN+rVV10", "program": "dft", "energy_above_hull_meV_per_atom": 51}, "notes_on_the_results": {"notes": ["By their coarse meshes of k-points, the list's energies can be several meV off.", "The magnetic order is undecided, since the lowest states are too close to rank with confidence. One of them has opposed spins and no net moment, and the values are for another.", "This is the lowest state found from 13 collinear starts. The list's distances and energies, per Pu, are from rougher runs with fewer k-points, on the structure relaxed from parallel spins. With the full k-points, and relaxed only where that promised a gain, the best other state of short period (spins opposed in none of the pairs at 4.18 Å, all at 7.29 Å and none at 7.37 Å) lies 2.5 meV per Pu higher. An order that turns over less often, as with two layers up and two down, or unevenly, as with one spin in four, lies closer to parallel spins, at +1.3 meV per Pu with the full k-points, but isn't counted as the best other state. The list leaves out further states, from +8.3 up.", "It isn't a half-metal: the minority spin has a gap of 3.09 eV, but the Fermi level lies 0.15 eV above it. DFT can miss strong correlation in the 5f bands of plutonium, so the real states at the Fermi level may be quite different."]}}